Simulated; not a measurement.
{"material": "Si₀.₀₆₂₅Ge₀.₉₃₇₅/Si₀.₅₆₂₅Ge₀.₄₃₇₅ on Si₀.₀₆₂₅Ge₀.₉₃₇₅(001)", "family": "junctions of silicon, germanium and tin", "design": {"substrate": "Si0.0625Ge0.9375", "face": "001", "first": "Si0.0625Ge0.9375", "second": "Si0.5625Ge0.4375"}, "junction": "Si₀.₀₆₂₅Ge₀.₉₃₇₅/Si₀.₅₆₂₅Ge₀.₄₃₇₅ on Si₀.₀₆₂₅Ge₀.₉₃₇₅(001)", "substrate": "Si0.0625Ge0.9375", "face": "001", "method": "VASP. Each layer is strained to the substrate's lattice and relaxed in r²SCAN+rVV10. Its band edges are HSE06's, plus the shift that spin–orbit coupling gives the valence edge in r²SCAN. A superlattice of the two, relaxed in r²SCAN, lines them up. An alloy's conduction edge is the centre of its lowest unfolded valley. Its valence edge comes from the centre of its cell's three top levels, split again by the standard three-band formula, with its parents' calculated splitting under this strain and the cell's own strength of spin–orbit coupling.", "check_against_measurements": {"summary": "Against 19 measured junctions on (001), the barrier for holes missed by 0.10 eV on average, which passed narrowly. Most were measured by only one laboratory each, 17 have pure silicon as one side, and only three differ in tin, by up to 10%. The four barriers for electrons all join silicon to alloys with at most 35% germanium, so those in germanium-rich or tin alloys are unchecked, as are junctions of germanium with its tin alloys, the (110) face and the gaps.", "properties": {"barrier for holes": {"bar": "met", "least_change_taken_as_resolved": "0.2 eV"}, "barrier for electrons": {"bar": "missed, with only four measured junctions against the six needed, though those were 0.05 eV off on average", "least_change_taken_as_resolved": "0.2 eV"}}}, "limits": "The atoms are at rest and the interfaces abrupt. Each layer is taken as coherent and uniform, whether or not it could be grown so. This method's gaps are mostly too small, by up to about 0.3 eV in cubic III–V compounds, 0.5 in cubic II–VI ones and 0.9 in ZnO, so it can close a narrow gap that is really open. Against the centre of the top levels in cells of 256 atoms, in r²SCAN without spin–orbit coupling, an alloy's valence edge was mostly within 0.04 eV, but up to 0.12 too low in alloys of very unlike anions, whose highest, partly localised level lay up to 0.18 above it. The small cell also mixes the valleys, so the conduction edge can lie 0.3 eV above the cell's lowest level, and is then uncertain by about 0.1.", "definition": "A barrier is the step in energy that a carrier meets in passing from the first layer into the second, as the mean of the superlattice's two interfaces. For electrons it is the second layer's conduction edge less the first's, and for holes the first layer's valence edge less the second's.", "barriers_eV": {"HSE06": {"electrons": -0.396, "holes": 0.213}, "HSE06 with spin–orbit coupling": {"electrons": -0.396, "holes": 0.288}}, "alignment_as_calculated": "of type II, with electrons in the second layer and holes in the first, whose edges lie 0.39 eV apart", "first_layer": {"material": "Si0.0625Ge0.9375", "cell": "one special quasirandom structure of 32 atoms", "unstrained_a_by_Vegards_law_A": 5.637, "mean_strain_in_plane_percent": 0.0, "strain_along_growth_axis_percent": -0.01, "mean_tensile_stress_in_plane_GPa": 0.0, "mean_bond_lengths_A": {"Ge–Ge": 2.446, "Si–Ge": 2.407}, "band_gap_eV": {"HSE06": 0.874, "HSE06 with spin–orbit coupling": 0.783}, "HSE06_valleys_above_conduction_edge_eV": {"L": [0.0, 0.0, 0.0, 0.0], "Δ": [0.17, 0.17, 0.16], "Γ": [0.21], "X": [0.35, 0.32, 0.31]}, "splitting_of_top_two_valence_bands_from_its_parents_under_this_strain_eV": 0.0, "small_cells_own_highest_level_above_the_valence_edge_eV": 0.001, "structure_before_relaxing": {"cell_A": [[7.972, 0.0, 0.0], [0.0, 7.972, 0.0], [0.0, 0.0, 11.274]], "symbols": ["Ge", "Si", "Ge", "Ge", "Ge", "Ge", "Ge", "Ge", "Ge", "Ge", "Ge", "Ge", "Ge", "Ge", "Ge", "Ge", "Ge", "Ge", "Ge", "Ge", "Ge", "Ge", "Ge", "Si", "Ge", "Ge", "Ge", "Ge", "Ge", "Ge", "Ge", "Ge"], "positions_A": [[0.0, 0.0, 0.705], [1.993, 0.0, 2.114], [1.993, 1.993, 3.523], [0.0, 1.993, 4.932], [0.0, 0.0, 6.342], [1.993, 0.0, 7.751], [1.993, 1.993, 9.16], [0.0, 1.993, 10.569], [0.0, 3.986, 0.705], [1.993, 3.986, 2.114], [1.993, 5.979, 3.523], [0.0, 5.979, 4.932], [0.0, 3.986, 6.342], [1.993, 3.986, 7.751], [1.993, 5.979, 9.16], [0.0, 5.979, 10.569], [3.986, 0.0, 0.705], [5.979, 0.0, 2.114], [5.979, 1.993, 3.523], [3.986, 1.993, 4.932], [3.986, 0.0, 6.342], [5.979, 0.0, 7.751], [5.979, 1.993, 9.16], [3.986, 1.993, 10.569], [3.986, 3.986, 0.705], [5.979, 3.986, 2.114], [5.979, 5.979, 3.523], [3.986, 5.979, 4.932], [3.986, 3.986, 6.342], [5.979, 3.986, 7.751], [5.979, 5.979, 9.16], [3.986, 5.979, 10.569]]}, "structure_after_relaxing": {"cell_A": [[7.972, 0.0, 0.0], [0.0, 7.972, 0.0], [0.0, 0.0, 11.273]], "symbols": ["Ge", "Si", "Ge", "Ge", "Ge", "Ge", "Ge", "Ge", "Ge", "Ge", "Ge", "Ge", "Ge", "Ge", "Ge", "Ge", "Ge", "Ge", "Ge", "Ge", "Ge", "Ge", "Ge", "Si", "Ge", "Ge", "Ge", "Ge", "Ge", "Ge", "Ge", "Ge"], "positions_A": [[0.027, 0.001, 0.728], [1.997, 0.004, 2.106], [1.993, 1.965, 3.499], [0.005, 1.989, 4.925], [0.0, 0.005, 6.347], [1.997, 0.005, 7.757], [2.021, 1.993, 9.183], [0.004, 1.988, 10.575], [0.0, 3.986, 0.704], [1.998, 3.982, 2.107], [1.998, 6.007, 3.492], [0.005, 5.983, 4.925], [0.004, 3.981, 6.341], [1.997, 3.981, 7.757], [1.993, 5.979, 9.159], [0.004, 5.984, 10.575], [3.958, 0.028, 0.704], [5.974, 0.004, 2.107], [5.979, 1.992, 3.522], [3.981, 1.989, 4.925], [3.986, 0.0, 6.341], [5.975, 0.005, 7.757], [5.951, 1.988, 9.189], [3.982, 1.988, 10.575], [3.985, 3.959, 0.681], [5.974, 3.982, 2.107], [5.975, 5.98, 3.517], [3.981, 5.983, 4.925], [3.981, 3.986, 6.335], [5.975, 3.981, 7.757], [5.978, 5.983, 9.165], [3.982, 5.984, 10.574]]}}, "second_layer": {"material": "Si0.5625Ge0.4375", "cell": "one special quasirandom structure of 32 atoms", "unstrained_a_by_Vegards_law_A": 5.527, "mean_strain_in_plane_percent": 1.99, "strain_along_growth_axis_percent": -1.73, "mean_tensile_stress_in_plane_GPa": 3.3, "mean_bond_lengths_A": {"Ge–Ge": 2.457, "Si–Ge": 2.417, "Si–Si": 2.377}, "band_gap_eV": {"HSE06": 0.691, "HSE06 with spin–orbit coupling": 0.675}, "HSE06_valleys_above_conduction_edge_eV": {"Δ": [0.36, 0.36, 0.0], "X": [0.44, 0.47, 0.18], "L": [0.58, 0.58, 0.59, 0.58], "Γ": [1.56]}, "splitting_of_top_two_valence_bands_from_its_parents_under_this_strain_eV": 0.221, "small_cells_own_highest_level_above_the_valence_edge_eV": -0.006, "structure_before_relaxing": {"cell_A": [[7.972, 0.0, 0.0], [0.0, 7.972, 0.0], [0.0, 0.0, 10.851]], "symbols": ["Si", "Si", "Ge", "Si", "Si", "Si", "Ge", "Si", "Ge", "Si", "Si", "Si", "Ge", "Ge", "Si", "Ge", "Si", "Si", "Si", "Si", "Si", "Ge", "Si", "Ge", "Ge", "Ge", "Si", "Ge", "Ge", "Ge", "Si", "Ge"], "positions_A": [[0.0, 0.0, 0.678], [1.993, 0.0, 2.035], [1.993, 1.993, 3.391], [0.0, 1.993, 4.747], [0.0, 0.0, 6.104], [1.993, 0.0, 7.46], [1.993, 1.993, 8.817], [0.0, 1.993, 10.173], [0.0, 3.986, 0.678], [1.993, 3.986, 2.035], [1.993, 5.979, 3.391], [0.0, 5.979, 4.747], [0.0, 3.986, 6.104], [1.993, 3.986, 7.46], [1.993, 5.979, 8.817], [0.0, 5.979, 10.173], [3.986, 0.0, 0.678], [5.979, 0.0, 2.035], [5.979, 1.993, 3.391], [3.986, 1.993, 4.747], [3.986, 0.0, 6.104], [5.979, 0.0, 7.46], [5.979, 1.993, 8.817], [3.986, 1.993, 10.173], [3.986, 3.986, 0.678], [5.979, 3.986, 2.035], [5.979, 5.979, 3.391], [3.986, 5.979, 4.747], [3.986, 3.986, 6.104], [5.979, 3.986, 7.46], [5.979, 5.979, 8.817], [3.986, 5.979, 10.173]]}, "structure_after_relaxing": {"cell_A": [[7.972, 0.0, 0.0], [0.0, 7.972, 0.0], [0.0, 0.0, 10.862]], "symbols": ["Si", "Si", "Ge", "Si", "Si", "Si", "Ge", "Si", "Ge", "Si", "Si", "Si", "Ge", "Ge", "Si", "Ge", "Si", "Si", "Si", "Si", "Si", "Ge", "Si", "Ge", "Ge", "Ge", "Si", "Ge", "Ge", "Ge", "Si", "Ge"], "positions_A": [[-0.007, 0.021, 0.704], [1.986, -0.018, 2.015], [1.993, 1.978, 3.394], [-0.017, 1.956, 4.747], [0.022, -0.006, 6.082], [1.987, -0.017, 7.424], [1.963, 1.949, 8.826], [-0.018, 1.955, 10.201], [0.023, 3.963, 0.678], [1.984, 4.003, 2.067], [1.963, 5.994, 3.366], [0.002, 6.018, 4.718], [-0.009, 3.994, 6.055], [1.984, 4.006, 7.476], [1.992, 6.024, 8.797], [0.003, 6.017, 10.17], [3.992, -0.007, 0.729], [5.985, 0.002, 2.043], [5.979, 1.947, 3.423], [4.003, 1.954, 4.749], [3.965, 0.021, 6.109], [5.987, 0.003, 7.451], [6.008, 1.976, 8.854], [4.005, 1.957, 10.203], [3.964, 3.996, 0.707], [5.988, 3.983, 2.099], [6.007, 6.023, 3.395], [3.982, 6.016, 4.72], [3.995, 3.962, 6.086], [5.988, 3.982, 7.508], [5.98, 5.995, 8.825], [3.983, 6.019, 10.171]]}}, "superlattice_before_relaxing": {"cell_A": [[7.972, 0.0, 0.0], [0.0, 7.972, 0.0], [0.0, 0.0, 33.202]], "symbols": ["Ge", "Si", "Ge", "Ge", "Ge", "Ge", "Ge", "Ge", "Ge", "Ge", "Ge", "Ge", "Ge", "Ge", "Ge", "Ge", "Ge", "Ge", "Ge", "Ge", "Ge", "Ge", "Ge", "Si", "Ge", "Ge", "Ge", "Ge", "Ge", "Ge", "Ge", "Ge", "Ge", "Si", "Ge", "Ge", "Ge", "Ge", "Ge", "Ge", "Ge", "Ge", "Ge", "Ge", "Ge", "Ge", "Ge", "Ge", "Si", "Si", "Ge", "Si", "Si", "Si", "Ge", "Si", "Ge", "Si", "Si", "Si", "Ge", "Ge", "Si", "Ge", "Si", "Si", "Si", "Si", "Si", "Ge", "Si", "Ge", "Ge", "Ge", "Si", "Ge", "Ge", "Ge", "Si", "Ge", "Si", "Si", "Ge", "Si", "Ge", "Si", "Si", "Si", "Si", "Si", "Si", "Si", "Ge", "Ge", "Si", "Ge"], "positions_A": [[0.027, 0.001, 0.728], [1.997, 0.004, 2.106], [1.993, 1.965, 3.499], [0.005, 1.989, 4.925], [0.0, 0.005, 6.347], [1.997, 0.005, 7.757], [2.021, 1.993, 9.183], [0.004, 1.988, 10.575], [0.0, 3.986, 0.704], [1.998, 3.982, 2.107], [1.998, 6.007, 3.492], [0.005, 5.983, 4.925], [0.004, 3.981, 6.341], [1.997, 3.981, 7.757], [1.993, 5.979, 9.159], [0.004, 5.984, 10.575], [3.958, 0.028, 0.704], [5.974, 0.004, 2.107], [5.979, 1.992, 3.522], [3.981, 1.989, 4.925], [3.986, 0.0, 6.341], [5.975, 0.005, 7.757], [5.951, 1.988, 9.189], [3.982, 1.988, 10.575], [3.985, 3.959, 0.681], [5.974, 3.982, 2.107], [5.975, 5.98, 3.517], [3.981, 5.983, 4.925], [3.981, 3.986, 6.335], [5.975, 3.981, 7.757], [5.978, 5.983, 9.165], [3.982, 5.984, 10.574], [0.027, 0.001, 12.0], [1.997, 0.004, 13.379], [1.993, 1.965, 14.771], [0.005, 1.989, 16.198], [0.0, 3.986, 11.977], [1.998, 3.982, 13.38], [1.998, 6.007, 14.765], [0.005, 5.983, 16.198], [3.958, 0.028, 11.977], [5.974, 0.004, 13.38], [5.979, 1.992, 14.795], [3.981, 1.989, 16.197], [3.985, 3.959, 11.954], [5.974, 3.982, 13.379], [5.975, 5.98, 14.789], [3.981, 5.983, 16.198], [7.965, 0.021, 17.613], [1.986, 7.954, 18.924], [1.993, 1.978, 20.303], [7.955, 1.956, 21.656], [0.022, 7.966, 22.991], [1.987, 7.955, 24.332], [1.963, 1.949, 25.735], [7.954, 1.955, 27.11], [0.023, 3.963, 17.587], [1.984, 4.003, 18.976], [1.963, 5.994, 20.275], [0.002, 6.018, 21.627], [7.963, 3.994, 22.964], [1.984, 4.006, 24.385], [1.992, 6.024, 25.706], [0.003, 6.017, 27.079], [3.992, 7.965, 17.638], [5.985, 0.002, 18.952], [5.979, 1.947, 20.332], [4.003, 1.954, 21.658], [3.965, 0.021, 23.018], [5.987, 0.003, 24.36], [6.008, 1.976, 25.763], [4.005, 1.957, 27.112], [3.964, 3.996, 17.616], [5.988, 3.983, 19.008], [6.007, 6.023, 20.304], [3.982, 6.016, 21.629], [3.995, 3.962, 22.995], [5.988, 3.982, 24.417], [5.98, 5.995, 25.734], [3.983, 6.019, 27.08], [7.965, 0.021, 28.475], [1.986, 7.954, 29.786], [1.993, 1.978, 31.165], [7.955, 1.956, 32.518], [0.023, 3.963, 28.45], [1.984, 4.003, 29.838], [1.963, 5.994, 31.137], [0.002, 6.018, 32.489], [3.992, 7.965, 28.5], [5.985, 0.002, 29.814], [5.979, 1.947, 31.194], [4.003, 1.954, 32.52], [3.964, 3.996, 28.479], [5.988, 3.983, 29.87], [6.007, 6.023, 31.166], [3.982, 6.016, 32.491]]}, "superlattice_after_relaxing": {"cell_A": [[7.972, 0.0, 0.0], [0.0, 7.972, 0.0], [0.0, 0.0, 33.202]], "symbols": ["Ge", "Si", "Ge", "Ge", "Ge", "Ge", "Ge", "Ge", "Ge", "Ge", "Ge", "Ge", "Ge", "Ge", "Ge", "Ge", "Ge", "Ge", "Ge", "Ge", "Ge", "Ge", "Ge", "Si", "Ge", "Ge", "Ge", "Ge", "Ge", "Ge", "Ge", "Ge", "Ge", "Si", "Ge", "Ge", "Ge", "Ge", "Ge", "Ge", "Ge", "Ge", "Ge", "Ge", "Ge", "Ge", "Ge", "Ge", "Si", "Si", "Ge", "Si", "Si", "Si", "Ge", "Si", "Ge", "Si", "Si", "Si", "Ge", "Ge", "Si", "Ge", "Si", "Si", "Si", "Si", "Si", "Ge", "Si", "Ge", "Ge", "Ge", "Si", "Ge", "Ge", "Ge", "Si", "Ge", "Si", "Si", "Ge", "Si", "Ge", "Si", "Si", "Si", "Si", "Si", "Si", "Si", "Ge", "Ge", "Si", "Ge"], "positions_A": [[0.031, -0.003, 0.696], [1.987, 0.004, 2.101], [1.986, 1.969, 3.485], [0.004, 1.991, 4.92], [0.0, 0.006, 6.346], [1.998, 0.006, 7.757], [2.022, 1.995, 9.186], [0.004, 1.991, 10.58], [-0.004, 3.991, 0.651], [1.987, 3.983, 2.081], [1.99, 6.003, 3.481], [0.007, 5.982, 4.927], [0.004, 3.98, 6.341], [1.998, 3.98, 7.755], [1.994, 5.977, 9.161], [0.003, 5.981, 10.581], [3.956, 0.022, 0.72], [5.985, -0.003, 2.099], [5.985, 1.995, 3.505], [3.981, 1.991, 4.907], [3.985, 0.001, 6.331], [5.972, 0.005, 7.755], [5.95, 1.99, 9.191], [3.982, 1.991, 10.579], [3.989, 3.967, 0.673], [5.985, 3.99, 2.09], [5.982, 5.978, 3.513], [3.979, 5.982, 4.912], [3.98, 3.985, 6.326], [5.972, 3.98, 7.753], [5.977, 5.981, 9.166], [3.982, 5.98, 10.579], [0.025, 0.002, 12.005], [2.0, 0.004, 13.375], [1.997, 1.95, 14.783], [0.011, 1.956, 16.215], [0.0, 3.984, 11.995], [2.0, 3.981, 13.403], [2.001, 6.02, 14.775], [0.004, 6.013, 16.203], [3.959, 0.029, 11.976], [5.971, 0.007, 13.385], [5.975, 1.984, 14.82], [3.975, 1.958, 16.23], [3.984, 3.957, 11.967], [5.971, 3.978, 13.402], [5.97, 5.987, 14.799], [3.982, 6.014, 16.219], [7.97, -0.003, 17.609], [1.988, 7.947, 18.92], [1.992, 1.975, 20.298], [7.954, 1.954, 21.652], [0.021, 7.965, 22.988], [1.987, 7.955, 24.329], [1.963, 1.946, 25.736], [7.953, 1.953, 27.113], [0.029, 3.986, 17.593], [1.988, 4.008, 18.98], [1.968, 5.995, 20.279], [0.0, 6.018, 21.621], [7.963, 3.993, 22.961], [1.985, 4.005, 24.384], [1.993, 6.026, 25.705], [0.003, 6.021, 27.08], [3.988, 7.967, 17.623], [5.984, 0.002, 18.939], [5.981, 1.944, 20.325], [4.005, 1.952, 21.652], [3.967, 0.022, 23.017], [5.988, 0.004, 24.359], [6.009, 1.974, 25.765], [4.007, 1.954, 27.117], [3.957, 3.991, 17.608], [5.985, 3.98, 18.999], [6.004, 6.023, 20.295], [3.986, 6.017, 21.631], [3.997, 3.959, 22.992], [5.989, 3.981, 24.419], [5.98, 5.997, 25.734], [3.983, 6.023, 27.082], [7.964, 0.021, 28.482], [1.984, 7.956, 29.795], [1.992, 1.986, 31.169], [7.955, 1.979, 32.522], [0.022, 3.964, 28.446], [1.983, 4.004, 29.833], [1.96, 5.989, 31.136], [0.01, 5.995, 32.5], [3.993, 7.965, 28.511], [5.987, 0.002, 29.829], [5.98, 1.954, 31.202], [4.003, 1.979, 32.523], [3.965, 3.998, 28.479], [5.99, 3.986, 29.871], [6.011, 6.019, 31.18], [3.975, 5.996, 32.489]]}, "run_times": ["r²SCAN+rVV10 relaxation of a strained layer in VASP, 2 runs (32 atoms): 1,403 to 1,800 s each on 16 vCPUs (AMD EPYC, Intel Xeon).", "r²SCAN and HSE06 levels of a strained layer in VASP, 2 runs (32 atoms): 1,861 to 2,847 s each on 16 vCPUs (AMD EPYC, Intel Xeon).", "r²SCAN levels of a strained layer, without and with spin–orbit coupling, in VASP, 2 runs (32 atoms): 482 to 1,308 s each on 16 vCPUs (AMD EPYC).", "r²SCAN relaxation of the superlattice in VASP (96 atoms): 1,361 s on 60 vCPUs (Intel Xeon)."]}